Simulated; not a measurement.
{"formula": "Ca3Fe3SbSi2O14", "space_group": "P321", "property": "orbital make-up of the electronic states", "method": {"name": "r²SCAN+U (U = 2.5 eV on Fe), with Löwdin's projections of the states", "program": "our DFT code", "known_error": "In our tests on eleven compounds of Cr to Ni, VASP's U, which acts on other orbitals than our DFT code's, gave the d states 1 to 9 points more of the valence edge, in one made the lowest empty state another band's, and moved the d states' centre up by up to 0.4 eV and the anion's p down by up to 0.6 in the five where those were compared, while another choice of orbitals often changes a share by 10 to 60% of itself."}, "notes": ["Our DFT code projects the states on free atoms' orbitals, made orthogonal by Löwdin's method, and our own script averages over energy, so counts and shares are approximate.", "A shell's centre is the mean energy of the middle 80% of its filled states, over all its element's atoms, and its marks are the means around their 10% and 90% points. Its count includes its share of the bonds, so a formally empty shell has one too.", "What a shell has below the lowest energy that is counted, as in the 2s bands of N, O and F, is left out, so its count can be short.", "Energies are from the valence-band top, and states are counted down to −12 eV, or −17 for Sb 5s. A shell may have gaps between its marks, so its centre is a mean and needn't be a level. Weight in a distant band can pull a mark far out, and the centre too.", "The U lowers the filled states of the shell that it acts on and raises the empty ones, so these figures depend on its size.", "The shares of the highest filled and the lowest empty state are means over any states that are degenerate with them. Those within 0.3 eV can differ, since a flatter band nearby can outweigh that state.", "The rest of the states lies in shells that aren't named, such as most elements' outer s, or in no orbital, as between the atoms. Most metals' empty p shells aren't projected on, so their neighbours' counts and shares take in part of that weight.", "The empty d shell of Ca is projected on for the shares, and not for the counts.", "The d shell of Ca is wide enough to take in part of the neighbours' states, so its weight in the filled states can be too high.", "These states are calculated without spin–orbit coupling, which would split Sb 5p.", "The remaining notes are on the crystal's structure and ground state.", "In our tests on oxides, the gap in r²SCAN with a U missed measured ones by 0.5 eV on average, and was about as often too wide as too narrow.", "r²SCAN+U can choose the wrong magnetic order, or give one to a crystal that really has none."], "caution": "The crystal's structure or ground state is in some doubt; see the notes after the results.", "structure": {"cell": {"a": 8.125, "c": 5.078}, "sites": [["Ca", "3e", 0.4268, 0, 0], ["Fe", "3f", 0.7499, 0, 0.5], ["Sb", "1a", 0, 0, 0], ["Si", "2d", "1/3", "2/3", 0.4467], ["O", "2d", "1/3", "2/3", 0.762], ["O", "6g", 0.0784, 0.2227, 0.7673], ["O", "6g", 0.1548, 0.6766, 0.3099]], "relaxed_in": "r²SCAN+U (U = 2.5 eV on Fe)", "starting_structure": "a calculated one from the Materials Cloud three-dimensional crystals database, as copied in the data set Massive Atomic Diversity"}, "values": {"filled_shells": {"Fe 3d": {"electrons_per_atom": 5.7, "centre_eV": -5.09, "lower_mark_eV": -6.6, "upper_mark_eV": -1.3}, "Sb 5s": {"electrons_per_atom": 0.7, "centre_eV": -7.6, "lower_mark_eV": -8.1, "upper_mark_eV": -5.6}, "Sb 5p": {"electrons_per_atom": 1.0, "centre_eV": -4.33, "lower_mark_eV": -6.1, "upper_mark_eV": -2.5}, "Si 3p": {"electrons_per_atom": 0.9, "centre_eV": -3.71, "lower_mark_eV": -5.6, "upper_mark_eV": -1.6}, "O 2p": {"electrons_per_atom": 5.2, "centre_eV": -2.25, "lower_mark_eV": -5.2, "upper_mark_eV": -0.5}}, "shares_within_0.3_eV_of_the_valence_band_top_percent": {"O 2p": 84, "Fe 3d": 12, "Ca 3d": 1, "the rest": 2}, "shares_within_0.3_eV_of_the_conduction_band_bottom_percent": {"Fe 3d": 87, "O 2p": 8, "Sb 5s": 2, "Ca 3d": 1, "the rest": 2}, "shares_of_the_highest_filled_state_percent": {"O 2p": 82, "Fe 3d": 15, "the rest": 2}, "shares_of_the_lowest_empty_state_percent": {"Fe 3d": 80, "Sb 5s": 7, "O 2p": 7, "Ca 3d": 1, "the rest": 5}, "other_spins_edge_below_the_valence_band_top_eV": 0.16, "other_spins_edge_above_the_conduction_band_bottom_eV": 0.18, "top_and_bottom_have_opposite_spins": true}, "ground_state": {"method": "r²SCAN+U", "program": "our DFT code", "energy_above_hull_meV_per_atom": 42, "magnetic_order": "ferrimagnetic", "kind_of_order_is_decided_in_this_method": false}, "notes_on_the_results": {"notes": ["The remaining notes are on the crystal's structure and ground state.", "The magnetic order is undecided, since most of the net moment is that of Fe spins, alone or in chains or layers, on which the other spins' couplings largely cancel, and no order was obtained that differs only in that these alternate.", "A non-collinear magnetic order, of which none was calculated, is likely to be lower."]}, "run_times": {"this_property": ["Our DFT code, r²SCAN+U single point with density of states, 2 runs (23 atoms, 80 k-points, 704-point k-mesh for the density of states, spin-polarised): 2.7 to 2.9 min each on 16 vCPUs (AMD EPYC).", "Of these, the runs added for the analysis of the shells (methods run: r²SCAN+U) used 46 vCPU-minutes.", "Of these, the runs added for the analysis of the band edges (methods run: r²SCAN+U) used 43 vCPU-minutes.", "A calculation may also rest on runs that weren't added for it."]}}